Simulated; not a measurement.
{"material": "amorphous SiO₂/largely crystalline HfO₂ with an oxide layer of 75% Ca and 25% In", "family": "dipole layers between amorphous silica and largely crystalline hafnia", "design": {"dopant": "In", "codopant": "Ca", "share": 75}, "added_cations_1e14_per_cm2": {"Ca": 5.44, "In": 1.81}, "method": "Learned potentials made this structure. NEP89 quenched the two films, and PET-MAD relaxed them, and then, with every mass set to 25 u, melted the middle of the stack at 5000 K, held it at 3200 K for 4.5 ps, cooled it to 1400 K in 9 ps and then to 100 K, and relaxed it. r²SCAN at 500 eV (PAW, Γ point, dipole correction) then relaxed it for up to 12 steps, towards 0.12 eV/Å. Atoms tagged 0 stayed where the potentials put them, and those tagged 2 moved as one body. The undoped stacks' and crystalline oxides' values were calculated beforehand in the DFT code, with the same PAW files. A threshold shift is the vacuum step of a blank, which is the same stack with a layer of HfO₂, less this stack's.", "check_against_measurements": "This method missed its check: for six elements, differences between mean shifts were 0.32 V off, where 0.25 was allowed and predicting no change gives 0.44. That supports a large change's direction, and not its size. The other quantities are unchecked. No measured shift was compared for Ca. No measured shift was compared for In.", "limits": "There is no silicon channel, gate metal or fixed charge, and the layer was put at the interface by hand. The potentials have no explicit long-range electrostatics. PET-MAD's energies favour large dipoles more than r²SCAN's do, so it probably exaggerates differences between layers. The slab's free faces can set its gap. The melt's height is fixed by an assumed volume for each oxide, which the added thickness mostly repeats.", "note": "This is one small glass. Its step scatters from glass to glass by 0.6 to 1.2 V, depending on the layer, so only the mean of many is a prediction. A state's shares are as the DFT code divides it among the atoms, and another division would give other shares.", "zero_of_the_shifts": "The blank only adds HfO₂ to HfO₂, which should shift nothing, yet its vacuum step lies 0.26 ± 0.05 V from that of the stack with no layer, for an unknown cause. So the zero of these shifts is unsure by about that much, and those from the blank were mostly more negative than the measured ones.", "threshold_shift_of_all_cells_V": {"mean": -0.703, "standard_error": 0.071, "cells": 127, "mean_from_the_stack_with_no_layer": -0.442}, "r2SCAN": {"vacuum_step_hafnia_less_silica_eV": -0.814, "slab_gap_eV": 3.541, "highest_filled_state_shares": {"O": 0.94, "Si": 0.03, "Hf": 0.01, "Ca": 0.02, "In": 0.0}, "lowest_empty_state_shares": {"O": 0.5, "Si": 0.06, "Hf": 0.03, "Ca": 0.02, "In": 0.38}, "threshold_shift_V": 0.04, "largest_force_left_eV_per_angstrom": 0.42, "dopants": {"Ca": {"effective_coordination_number": 5.28, "oxygen_bond_angstrom": 2.346, "share_of_its_oxygens_on_Si": 0.52, "share_of_its_oxygens_on_Hf": 0.67}, "In": {"effective_coordination_number": 4.19, "oxygen_bond_angstrom": 2.122, "share_of_its_oxygens_on_Si": 0.62, "share_of_its_oxygens_on_Hf": 0.5}}, "Si_O_Si_bridges": 40, "oxygens_on_one_Si": 16, "O_O_bonds": 0}, "structure_from_the_learned_potentials": {"cell_angstrom": [10.5, 10.5, 29.0], "elements": "O O O O O O Si O O O O Si O Si O O O O O O Si Si O O O Si O O Si Si O O Si O O O Si Si O O O Si O Si O Si O O O O O Si Si Si O O Si Si O Si O Si O Si O O O Si O O O Si O O O Hf O O O Hf Hf Hf O O O Hf Hf O O O O O O O O O O O Hf O O Hf O Hf O Hf O O Hf Hf O O Hf O O Hf Hf Hf O O O O O Hf Hf Hf O O O O O O Hf O O O Hf Hf O O Hf Hf O O Ca O In O In Ca O O Ca O O O Ca Ca O O Ca", "tags": "10001101011011010100010001101011110100110100101110011000110110110010001012112222121121221212222111111221211221212112211222212111121221121112221211111111111111111", "positions_angstrom": [[0.278, 0.424, 13.495], [0.661, 9.747, 8.286], [6.392, 0.08, 6.021], [7.056, 6.276, 7.911], [9.094, 1.301, 11.794], [6.619, 4.367, 9.759], [3.548, 4.322, 8.533], [3.293, 8.796, 15.588], [1.014, 5.761, 5.663], [2.399, 8.462, 10.001], [9.418, 9.286, 12.226], [2.032, 4.522, 5.962], [3.836, 6.927, 11.755], [6.588, 9.145, 10.037], [0.21, 8.219, 6.168], [8.499, 2.042, 9.526], [8.786, 9.761, 7.011], [3.676, 5.32, 9.782], [6.623, 9.384, 8.436], [3.448, 2.837, 9.18], [7.683, 5.137, 8.842], [3.645, 8.387, 11.056], [4.848, 4.446, 7.564], [6.923, 8.059, 6.086], [3.56, 4.6, 5.31], [10.284, 6.234, 9.656], [5.332, 4.786, 11.917], [0.083, 6.417, 8.075], [1.693, 9.867, 9.544], [8.781, 2.547, 8.036], [7.557, 8.054, 10.832], [2.822, 4.452, 12.284], [9.108, 7.887, 11.473], [3.299, 9.49, 12.175], [0.452, 0.403, 5.908], [0.382, 3.175, 13.525], [10.4, 6.648, 6.465], [6.131, 1.59, 6.589], [0.537, 5.185, 10.61], [4.544, 5.346, 16.441], [1.228, 3.154, 5.513], [0.895, 1.802, 14.234], [7.602, 1.926, 7.148], [0.953, 1.858, 6.474], [10.225, 7.743, 10.309], [5.069, 4.354, 5.957], [8.717, 5.824, 9.836], [5.089, 8.711, 10.391], [6.62, 2.398, 11.443], [2.431, 1.623, 7.084], [10.278, 2.245, 7.528], [10.233, 0.16, 11.988], [7.792, 1.439, 10.845], [3.51, 1.493, 8.276], [5.62, 2.829, 5.637], [5.017, 1.381, 7.742], [5.957, 4.806, 15.754], [6.674, 4.02, 11.349], [8.871, 6.285, 5.978], [3.776, 5.321, 11.413], [0.827, 0.059, 10.779], [7.275, 6.494, 6.32], [7.909, 4.524, 12.196], [2.092, 8.399, 16.601], [2.263, 4.556, 7.574], [8.531, 4.134, 7.904], [7.04, 0.05, 10.662], [10.399, 9.663, 6.841], [6.222, 5.468, 5.565], [3.064, 0.186, 9.085], [0.649, 7.93, 16.107], [7.186, 9.444, 6.9], [0.557, 6.916, 19.775], [4.016, 10.378, 23.677], [3.992, 9.283, 19.682], [9.347, 8.385, 19.501], [9.252, 2.731, 21.676], [7.512, 7.937, 23.632], [7.518, 10.38, 23.68], [5.764, 3.978, 23.26], [5.801, 2.638, 19.543], [7.515, 1.32, 22.155], [0.04, 4.899, 16.074], [7.316, 4.06, 19.671], [4.014, 2.685, 23.627], [9.443, 3.236, 16.252], [4.019, 6.565, 22.154], [9.265, 0.201, 21.866], [2.072, 9.554, 17.738], [4.013, 5.128, 23.685], [7.604, 0.07, 15.933], [2.258, 2.724, 21.675], [0.519, 5.124, 23.69], [9.26, 7.978, 21.674], [5.767, 0.202, 21.863], [6.476, 6.067, 14.905], [4.052, 1.617, 20.048], [7.507, 9.347, 19.659], [2.424, 2.948, 19.47], [7.583, 6.853, 20.087], [0.481, 2.13, 19.918], [5.768, 9.23, 23.252], [5.761, 2.728, 21.672], [3.863, 5.652, 18.293], [7.514, 5.129, 23.689], [9.084, 2.902, 19.6], [5.136, 0.974, 13.945], [0.509, 2.682, 23.63], [9.262, 3.979, 23.264], [5.751, 8.251, 19.529], [5.767, 5.449, 21.87], [1.957, 4.737, 18.499], [7.515, 6.568, 22.16], [3.909, 6.778, 19.998], [9.135, 6.988, 17.928], [2.269, 9.227, 23.253], [0.519, 6.562, 22.157], [4.051, 9.871, 13.931], [2.454, 7.135, 17.662], [2.274, 7.974, 21.668], [7.508, 2.686, 23.633], [4.022, 7.935, 23.625], [9.267, 5.452, 21.877], [2.182, 8.381, 19.621], [4.015, 1.316, 22.152], [0.436, 5.965, 17.659], [0.531, 9.502, 19.884], [9.291, 9.675, 17.821], [5.846, 9.352, 17.739], [0.524, 7.933, 23.624], [7.555, 1.491, 19.995], [2.267, 5.446, 21.867], [9.266, 9.231, 23.258], [2.382, 1.866, 17.943], [4.343, 3.999, 19.227], [0.517, 10.374, 23.683], [7.679, 5.647, 18.463], [7.47, 0.15, 17.991], [9.57, 4.498, 18.44], [2.263, 0.198, 21.864], [0.514, 1.314, 22.157], [2.265, 3.978, 23.26], [8.941, 1.941, 17.823], [5.768, 7.977, 21.668], [3.899, 2.956, 13.504], [5.955, 1.631, 17.823], [6.648, 1.702, 15.101], [7.147, 4.482, 16.863], [9.997, 4.677, 12.362], [6.599, 6.772, 12.876], [0.204, 1.67, 15.747], [5.833, 6.674, 18.187], [4.009, 0.33, 18.019], [5.492, 8.607, 13.912], [9.122, 6.748, 12.597], [2.466, 1.456, 14.267], [9.598, 9.66, 15.46], [0.516, 0.651, 18.115], [5.522, 3.468, 14.974], [8.285, 2.866, 14.816], [5.518, 7.792, 16.01]]}, "structure_after_r2SCAN": {"cell_angstrom": [10.5, 10.5, 29.0], "elements": "O O O O O O Si O O O O Si O Si O O O O O O Si Si O O O Si O O Si Si O O Si O O O Si Si O O O Si O Si O Si O O O O O Si Si Si O O Si Si O Si O Si O Si O O O Si O O O Si O O O Hf O O O Hf Hf Hf O O O Hf Hf O O O O O O O O O O O Hf O O Hf O Hf O Hf O O Hf Hf O O Hf O O Hf Hf Hf O O O O O Hf Hf Hf O O O O O O Hf O O O Hf Hf O O Hf Hf O O Ca O In O In Ca O O Ca O O O Ca Ca O O Ca", "tags": "10001101011011010100010001101011110100110100101110011000110110110010001012112222121121221212222111111221211221212112211222212111121221121112221211111111111111111", "positions_angstrom": [[0.503, 0.751, 13.308], [0.661, 9.747, 8.286], [6.392, 0.08, 6.021], [7.056, 6.276, 7.911], [9.033, 1.376, 11.842], [6.58, 4.387, 9.717], [3.548, 4.322, 8.533], [3.907, 9.589, 15.342], [1.014, 5.761, 5.663], [2.372, 8.558, 10.125], [9.611, 9.416, 12.243], [2.032, 4.522, 5.962], [3.826, 7.078, 11.782], [6.604, 9.236, 10.037], [0.21, 8.219, 6.168], [8.525, 2.071, 9.54], [8.786, 9.761, 7.011], [3.628, 5.346, 9.781], [6.623, 9.384, 8.436], [3.448, 2.837, 9.18], [7.683, 5.137, 8.842], [3.686, 8.558, 11.106], [4.848, 4.446, 7.564], [6.923, 8.059, 6.086], [3.56, 4.6, 5.31], [10.258, 6.281, 9.666], [5.312, 4.974, 11.863], [0.083, 6.417, 8.075], [1.682, 9.916, 9.541], [8.781, 2.547, 8.036], [7.656, 8.253, 10.844], [2.856, 4.644, 12.392], [9.198, 8.048, 11.482], [3.534, 9.803, 12.109], [0.452, 0.403, 5.908], [0.673, 3.494, 13.62], [10.4, 6.648, 6.465], [6.131, 1.59, 6.589], [0.467, 5.26, 10.682], [4.874, 6.264, 16.194], [1.228, 3.154, 5.513], [1.312, 2.02, 13.983], [7.602, 1.926, 7.148], [0.953, 1.858, 6.474], [10.232, 7.816, 10.264], [5.069, 4.354, 5.957], [8.683, 5.893, 9.814], [5.141, 8.681, 10.36], [6.627, 2.528, 11.463], [2.431, 1.623, 7.084], [10.278, 2.245, 7.528], [10.288, 0.336, 11.918], [7.757, 1.538, 10.853], [3.51, 1.493, 8.276], [5.62, 2.829, 5.637], [5.017, 1.381, 7.742], [6.353, 5.734, 15.701], [6.609, 4.151, 11.32], [8.871, 6.285, 5.978], [3.744, 5.471, 11.413], [0.807, 0.259, 10.662], [7.275, 6.494, 6.32], [7.825, 4.712, 12.136], [2.687, 9.317, 16.367], [2.263, 4.556, 7.574], [8.531, 4.134, 7.904], [6.927, 0.194, 10.626], [10.399, 9.663, 6.841], [6.222, 5.468, 5.565], [3.064, 0.186, 9.085], [1.268, 8.756, 15.897], [7.186, 9.444, 6.9], [1.132, 7.976, 19.492], [4.634, 11.498, 23.402], [4.581, 10.38, 19.363], [9.926, 9.4, 19.241], [9.87, 3.851, 21.401], [8.13, 9.058, 23.357], [8.136, 11.5, 23.405], [6.382, 5.099, 22.985], [6.431, 3.761, 19.228], [8.133, 2.44, 21.88], [0.713, 5.592, 16.012], [7.959, 5.12, 19.523], [4.632, 3.805, 23.352], [10.377, 3.836, 15.715], [4.636, 7.685, 21.879], [9.883, 1.321, 21.591], [2.681, 10.56, 17.393], [4.631, 6.248, 23.41], [8.27, 1.127, 15.722], [2.876, 3.845, 21.4], [1.137, 6.245, 23.415], [9.878, 9.099, 21.399], [6.385, 1.322, 21.588], [7.008, 6.963, 14.894], [4.688, 2.683, 19.742], [8.087, 10.418, 19.442], [3.047, 3.969, 19.195], [8.174, 7.931, 19.798], [1.117, 3.152, 19.667], [6.386, 10.35, 22.977], [6.379, 3.848, 21.397], [4.454, 6.706, 18.09], [8.132, 6.25, 23.414], [9.737, 3.974, 19.324], [5.514, 1.739, 14.174], [1.127, 3.803, 23.355], [9.88, 5.1, 22.989], [6.324, 9.327, 19.259], [6.385, 6.569, 21.595], [2.554, 5.776, 18.338], [8.133, 7.688, 21.885], [4.544, 7.888, 19.761], [9.668, 8.027, 17.585], [2.887, 10.347, 22.978], [1.137, 7.682, 21.882], [4.508, 10.592, 13.669], [3.044, 8.152, 17.505], [2.892, 9.094, 21.393], [8.126, 3.807, 23.358], [4.64, 9.056, 23.35], [9.885, 6.573, 21.603], [2.79, 9.446, 19.352], [4.633, 2.436, 21.877], [1.011, 6.922, 17.479], [1.138, 10.534, 19.613], [9.866, 10.705, 17.643], [6.49, 10.419, 17.475], [1.142, 9.053, 23.349], [8.187, 2.566, 19.663], [2.885, 6.567, 21.592], [9.884, 10.352, 22.983], [2.982, 2.955, 17.59], [4.931, 5.08, 19.048], [1.135, 11.494, 23.408], [8.244, 6.662, 18.242], [8.075, 1.215, 17.8], [10.166, 5.721, 18.482], [2.881, 1.319, 21.589], [1.132, 2.435, 21.882], [2.883, 5.099, 22.985], [9.713, 3.064, 17.489], [6.386, 9.098, 21.393], [4.059, 3.676, 13.976], [6.574, 2.682, 17.526], [7.183, 2.687, 14.955], [7.315, 5.374, 16.97], [9.853, 4.878, 12.454], [6.588, 7.101, 12.752], [0.828, 1.935, 15.561], [6.372, 7.759, 17.901], [4.628, 1.39, 17.668], [5.96, 9.331, 13.562], [9.138, 6.913, 12.598], [2.864, 1.722, 13.78], [10.061, 10.263, 15.438], [1.145, 1.611, 17.895], [6.03, 4.412, 14.821], [8.837, 4.002, 14.592], [6.203, 8.866, 15.765]]}, "run_times": ["melt and quench of 2 cells with the learned potential PET-MAD, 64 runs (161 atoms): 2,178 to 7,550 s each on 4 vCPUs (AMD EPYC, Intel Xeon).", "r²SCAN relaxation, 127 runs (161 atoms): 115 to 838 s each on 16 vCPUs (AMD EPYC, Intel Xeon).", "HSE06 single point, 4 runs (161 atoms): 594 to 730 s each on 16 vCPUs (AMD EPYC)."]}